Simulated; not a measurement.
{"formula": "Sb2Te2Se", "space_group": "R-3m", "property": "relaxed structure and ground state", "method": {"name": "r²SCAN", "program": "dft", "spin_orbit_shift_from": {"band gap": "r²SCAN+SOC", "formation energy": "r²SCAN+SOC"}, "in_general": "The crystal is relaxed with density functional theory in a plane-wave PAW code, using r²SCAN, a meta-GGA functional, with spin. DFT starts from a learned potential's guess (PET-MAD or PET-OMat) where that lies near the starting structure, and from the starting structure too where the guess goes far. A few collinear magnetic orders are tried wherever a moment survives, and the relaxation keeps the starting symmetry unless such an order lowers it. All this is at 0 K, for perfectly ordered crystals, without zero-point energy, spin–orbit coupling, a Hubbard U or long-range dispersion forces."}, "values": {"volume_Å3_per_atom": 32.34, "density_g_per_cm3": 5.93, "formation_energy_eV_per_atom": -0.193, "cohesive_energy_eV_per_atom": 2.62, "band_gap_eV": 0.38, "least_direct_gap_eV": 0.38, "formation_energy_with_spin_orbit_eV_per_atom": -0.184, "band_gap_with_spin_orbit_eV": 0.13, "magnetic_order": "none"}, "structure": {"cell": {"a": 4.22, "c": 31.446}, "sites": [["Sb", "6c", 0, 0, 0.3905], ["Te", "6c", 0, 0, 0.2213], ["Se", "3a", 0, 0, 0]], "relaxed_in": "r²SCAN", "starting_structure": "a measured one from the Crystallography Open Database", "before_relaxation": {"space_group": "R-3m", "cell": {"a": 4.188, "c": 29.937}, "sites": [["Sb", "6c", 0, 0, 0.3942], ["Te", "6c", 0, 0, 0.2146], ["Se", "3a", 0, 0, 0]]}}, "measured": ["Measured at 302 K: a = 4.188 Å and c = 29.937 Å (Anderson and Krause, Acta Crystallographica B, 1974; COD 9007591). The relaxed volume is 6.7% larger. In the measured cell, the relaxed fractional coordinates put every atom within 0.21 Å of its measured place."], "notes_on_the_results": {"notes": ["Relaxed Sb₂Te₂Se: space group R-3m, 5 atoms in the primitive cell, 32.34 Å³ per atom, 5.93 g/cm³", "Neighbours: Sb has 3 Te at 2.99 Å and 3 Se at 3.03 Å [SbTe₃Se₃ octahedron]. Te has 3 Sb at 2.99 Å. Se has 6 Sb at 3.03 Å.", "The strongest bonds, judged by their lengths, form layers, and the shortest contact between those is Te–Te at 4.21 Å.", "DFT ends in this structure both from the starting structure and from a learned potential's guess.", "Formation energy: −0.193 eV per atom, from rhombohedral Sb (space group R-3m), trigonal Te (space group P3_121) and trigonal Se (space group P3_121).", "Magnetism: no moments survive from a start with parallel spins.", "Band gap (r²SCAN): 0.38 eV, direct, at Γ.", "Band gap in r²SCAN, with spin–orbit coupling: 0.13 eV, against 0.38 eV without it. With it the gap is direct, or nearly so. The gaps alone don't show whether the coupling has inverted the bands.", "In r²SCAN the coupling raises the formation energy by 0.009 eV per atom, to −0.184."]}, "run_times": {"this_calculation": ["r²SCAN single point, 3 runs (5 atoms): from 5 s (64 k-points, spin-polarised) to 6 s (100 k-points, spin-polarised) on 4 vCPUs (AMD EPYC), summing to 16 s.", "r²SCAN relaxation, 3 runs (5 atoms): from 8 s (100 k-points, 6 steps) to 37 s (338 k-points, 6 steps) on 4 vCPUs (AMD EPYC), summing to 54 s.", "r²SCAN single point with band energies, 2 runs (5 atoms, 169 k-points): 6 s (bands at 14 k-points) and 13 s (bands at 88 k-points) on 4 vCPUs (AMD EPYC).", "r²SCAN+SOC single point with band energies (5 atoms, 100 k-points, bands at 9 k-points): 10 s on 4 vCPUs (AMD EPYC).", "r²SCAN+SOC single point with band energies (5 atoms, 100 k-points, with a search for the band edges over many further k-points): 12 s on 16 vCPUs (Intel Xeon).", "Together these used 9.8 vCPU-minutes."]}}